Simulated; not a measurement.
{"material": "amorphous Si₂N₂O", "defect": "Ti in place of Si", "method": "These results are calculated by density functional theory, in the hybrid HSE06 unless a key names another functional. The film is modelled by 6 periodic cells, with no surface, which were chosen from 32 for a low energy, a wide gap and few dangling bonds. First the learned potential PET-MAD-S 1.6 quenched 1 from the melt at about 60 K/ps, with springs to keep hot anions from pairing; learned NEP potentials quenched 5 from the melt at about 4 K/ps and a chosen density, with springs against gas molecules, and the learned PET-MAD-S 1.6 annealed those. r²SCAN then aged each by keeping whichever of over 100 local disturbances lowered it, and r²SCAN+rVV10 relaxed it to zero stress. Plain r²SCAN then relaxed its atoms once more. Each site is a random Si atom of a cell. The film only relaxes about the defect, and isn't melted or annealed with it, so an impurity that was there during growth may be bonded otherwise. Our plane-wave PAW DFT code relaxed each charge at fixed volume and spin, first in r²SCAN (500 eV) from distorted starts and from the neighbouring charges' structures, and then in HSE06 (450 eV) from the best of those, at the k-point (¼, ¼, ¼), with Γ too for the band edges. Spin–orbit coupling and zero-point motion are left out. Charged cells have Kumagai and Oba's correction, and vertical levels that of Gake et al., both in our own code, with the film's dielectric constants from perturbation theory in r²SCAN, at Γ in one to three of its cells.", "known_error": "In our tests, mostly on vacancies, H and main-group guests in oxides and nitrides, a site's thermodynamic level in HSE06 moved by 0.05 eV in VASP at the same structures (root mean square), by 0.2 in a cell four times as large, and by 0.2 with 60% more starts, which moved a mean of six sites by 0.1. Most hardly moved, and a few by 1 eV or more. Those starts moved HSE06's vertical levels by 0.4 eV, and formation energies in both HSE06 and r²SCAN by 0.2, apart from two sites in Si₃N₄. Where we compared them, HSE06's gaps of such cells lay from about 1.5 eV under measured ones (SiO₂ and AlN) to about 1 over (Nb₂O₅), so whether a level near an edge is in a real film's gap isn't settled.", "check_against_measurements": "We found no measured level of an identified defect in an amorphous nitride. In HSE06, eleven vertical levels in amorphous oxides were 0.9 eV from measured absorption, photoemission and detrapping energies (root mean square), which misses our bar of 0.6, though an absorption also has the attraction that these leave out. The error in a change was 1.2 eV, against 2.1 for predicting none. HSE06's thermodynamic levels in two silicate glasses failed against redox potentials in melts: under 80% of pairs were in order, and changes were worse than predicting none. A melt compensates each charge and these cells don't, and the errors follow the defect's charge, by about 1 eV for each unit.", "warnings": [], "definitions": "A level is the Fermi level at which two relaxed charges are equal in energy, whatever barrier lies between them. A vertical level keeps the atoms of its first charge, and has no attraction between electron and hole. Each method's edges are its own highest filled and lowest empty levels of the same cell with nothing added. They can be tail states, and they and the film's own traps can lie on the miscoordinated atoms that a fast quench leaves. U is the level at which a charge gains an electron less that at which it loses one. It is given only at sites where every carrier is on or beside the defect, and the spin on the Ti changes in both steps with no bond between anions made or broken, so its mean needn't be the difference of the mean levels. A carrier counts as spread if under about half of it lies in a sphere of 15 atoms' volume. So small a cell can't hold a shallow, hydrogen-like state. A state with no unpaired electron is spin-restricted. Each method has its own state of each charge, which is the lowest that it found, except that one with a spread carrier has to be 0.7 eV lower to count, and one with a carrier trapped elsewhere 0.5 eV. Charges that weren't tried can be lower, as the film itself can trap further carriers. A bond is any contact within 0.45 Å of the covalent radii's sum that no third atom bridges at over 80°. Formation energies have the Fermi level at the method's own valence edge, and exchange atoms with ω-Ti and Si. They leave out what the glass itself gained, where undoing the defect shows a gain. If the Ti held all the change, its formal valence would be the charge plus 4.", "charges_tried": ["+1", "0", "−1", "−2"], "sites": 6, "levels": [{"charges": "+1/0", "above_valence_edge_in_hse06_ev": {"mean": 0.45, "standard_deviation": 0.24, "sites": 6}, "below_conduction_edge_in_hse06_ev": {"mean": 4.24, "standard_deviation": 0.41, "sites": 6}, "above_valence_edge_by_site_in_hse06_ev": [0.26, 0.3, 0.34, 0.37, 0.51, 0.91], "above_valence_edge_where_all_carriers_are_on_or_beside_the_defect_in_hse06_ev": {"mean": 0.37, "sites": 1}, "above_valence_edge_in_r2scan_ev": {"mean": -0.1, "standard_deviation": 0.23, "sites": 6}, "notes_on_hse06": ["At 5 of the 6 sites a carrier lies mainly on the film's atoms beyond the defect's first neighbours at charge +1, in a trap that the film has anyway or that the defect made.", "At 1 of the 6 sites the spin changes on the atoms beside the Ti, and hardly on the Ti itself."]}, {"charges": "0/−1", "above_valence_edge_in_hse06_ev": {"mean": 2.9, "standard_deviation": 0.52, "sites": 6}, "below_conduction_edge_in_hse06_ev": {"mean": 1.78, "standard_deviation": 0.32, "sites": 6}, "above_valence_edge_by_site_in_hse06_ev": [3.56, 3.2, 2.14, 3.06, 2.45, 2.99], "above_valence_edge_in_r2scan_ev": {"mean": 2.49, "standard_deviation": 0.47, "sites": 6}}, {"charges": "−1/−2", "above_valence_edge_in_hse06_ev": {"mean": 4.13, "standard_deviation": 0.82, "sites": 6}, "below_conduction_edge_in_hse06_ev": {"mean": 0.56, "standard_deviation": 0.58, "sites": 6}, "above_valence_edge_by_site_in_hse06_ev": [4.9, 4.65, 2.59, 4.47, 4.07, 4.1], "above_valence_edge_where_all_carriers_are_on_or_beside_the_defect_in_hse06_ev": {"mean": 4.43, "standard_deviation": 0.41, "sites": 4}, "above_valence_edge_in_r2scan_ev": {"mean": 3.37, "standard_deviation": 0.76, "sites": 6}, "notes_on_hse06": ["At 2 of the 6 sites a carrier lies mainly on the film's atoms beyond the defect's first neighbours at charge −2, in a trap that the film has anyway or that the defect made.", "At 1 of the 6 sites it lies above the conduction edge, so charge −2 is at best metastable."]}], "vertical_levels": [{"from_charge": "+1", "to_charge": "0", "above_valence_edge_in_hse06_ev": {"mean": 1.51, "sites": 1}, "below_conduction_edge_in_hse06_ev": {"mean": 3.27, "sites": 1}, "above_valence_edge_by_site_in_hse06_ev": [null, null, null, 1.51, null, null], "notes_on_hse06": ["At 5 of the 6 sites there is no value, as a carrier lay away from the defect, the orbital nearest the gap wasn't the defect's, the changed state wasn't found on it, or a calculation failed. The mean leaves such sites out."]}, {"from_charge": "0", "to_charge": "−1", "above_valence_edge_in_hse06_ev": {"mean": 4.0, "standard_deviation": 0.47, "sites": 6}, "below_conduction_edge_in_hse06_ev": {"mean": 0.69, "standard_deviation": 0.25, "sites": 6}, "above_valence_edge_by_site_in_hse06_ev": [4.47, 4.18, 3.15, 4.29, 3.82, 4.08]}, {"from_charge": "−1", "to_charge": "0", "above_valence_edge_in_hse06_ev": {"mean": 1.8, "standard_deviation": 0.58, "sites": 6}, "below_conduction_edge_in_hse06_ev": {"mean": 2.89, "standard_deviation": 0.38, "sites": 6}, "above_valence_edge_by_site_in_hse06_ev": [2.65, 2.17, 1.19, 2.03, 1.37, 1.37]}, {"from_charge": "−1", "to_charge": "−2", "above_valence_edge_in_hse06_ev": {"mean": 4.93, "standard_deviation": 0.02, "sites": 2}, "below_conduction_edge_in_hse06_ev": {"mean": -0.27, "standard_deviation": 0.05, "sites": 2}, "above_valence_edge_by_site_in_hse06_ev": [null, null, null, null, 4.94, 4.92], "notes_on_hse06": ["At 4 of the 6 sites there is no value, as a carrier lay away from the defect, the orbital nearest the gap wasn't the defect's, the changed state wasn't found on it, or a calculation failed. The mean leaves such sites out.", "At 2 of the 6 sites it lies within the conduction band."]}, {"from_charge": "−2", "to_charge": "−1", "above_valence_edge_in_hse06_ev": {"mean": 2.58, "standard_deviation": 0.61, "sites": 4}, "below_conduction_edge_in_hse06_ev": {"mean": 2.2, "standard_deviation": 0.63, "sites": 4}, "above_valence_edge_by_site_in_hse06_ev": [2.82, 2.36, null, null, 1.86, 3.28], "notes_on_hse06": ["At 2 of the 6 sites there is no value, as a carrier lay away from the defect, the orbital nearest the gap wasn't the defect's, the changed state wasn't found on it, or a calculation failed. The mean leaves such sites out."]}], "u_by_charge_in_hse06_ev": {"−1": {"mean": 1.38, "standard_deviation": 0.22, "sites": 4}}, "states_in_hse06": [{"charge": "+1", "sites_by_where_its_carriers_lie": {"some trapped elsewhere in the film": 5, "on or beside the defect": 1}, "sites_where_it_is_the_lowest_of_the_charges_tried_somewhere_in_the_gap": 6, "sites_by_unpaired_electrons": {"1": 6}, "sites_by_element_with_most_spin": {"N": 6}, "the_guests_spin_and_bonds_are_of": "the 1 of these sites with no carrier elsewhere", "spin_on_the_added_Ti_where_the_state_has_unpaired_electrons": {"mean": -0.01, "sites": 1}, "bonds_of_the_added_Ti": {"N": {"mean_number": 3.0, "mean_length_angstrom": 1.88}, "O": {"mean_number": 2.0, "mean_length_angstrom": 2.22}}, "formation_energy_in_r2scan_ev": {"mean": -0.05, "standard_deviation": 0.71, "sites": 6}}, {"charge": "0", "sites_where_it_is_the_lowest_of_the_charges_tried_somewhere_in_the_gap": 6, "sites_by_unpaired_electrons": {"0": 6}, "bonds_of_the_added_Ti": {"N": {"mean_number": 3.2, "mean_length_angstrom": 1.91}, "O": {"mean_number": 1.2, "mean_length_angstrom": 1.93}}, "formation_energy_in_r2scan_ev": {"mean": -0.15, "standard_deviation": 0.51, "sites": 6}}, {"charge": "−1", "sites_by_where_its_carriers_lie": {"on or beside the defect": 6}, "sites_where_it_is_the_lowest_of_the_charges_tried_somewhere_in_the_gap": 6, "sites_by_unpaired_electrons": {"1": 6}, "sites_by_element_with_most_spin": {"Ti": 6}, "spin_on_the_added_Ti_where_the_state_has_unpaired_electrons": {"mean": 0.87, "standard_deviation": 0.05, "sites": 6}, "bonds_of_the_added_Ti": {"N": {"mean_number": 3.2, "mean_length_angstrom": 2.0}, "O": {"mean_number": 1.3, "mean_length_angstrom": 2.1}}, "formation_energy_in_r2scan_ev": {"mean": 2.33, "standard_deviation": 0.82, "sites": 6}}, {"charge": "−2", "sites_by_where_its_carriers_lie": {"on or beside the defect": 4, "some trapped elsewhere in the film": 2}, "sites_where_it_is_the_lowest_of_the_charges_tried_somewhere_in_the_gap": 5, "sites_by_unpaired_electrons": {"0": 3, "2": 3}, "sites_by_element_with_most_spin": {"Ti": 3}, "the_guests_spin_and_bonds_are_of": "the 4 of these sites with no carrier elsewhere", "spin_on_the_added_Ti_where_the_state_has_unpaired_electrons": {"mean": 1.6, "sites": 1}, "bonds_of_the_added_Ti": {"N": {"mean_number": 3.2, "mean_length_angstrom": 2.02}, "O": {"mean_number": 1.0, "mean_length_angstrom": 2.07}, "Si": {"mean_number": 0.5, "mean_length_angstrom": 2.51}}, "formation_energy_in_r2scan_ev": {"mean": 5.71, "standard_deviation": 1.47, "sites": 6}}], "film": {"cells": 6, "atoms_in_a_cell": {"N": 44, "O": 22, "Si": 44}, "atoms_of_all_its_cells_by_number_of_bonds_in_r2scan": {"N": {"2": 3, "3": 257, "4": 4}, "O": {"2": 128, "3": 4}, "Si": {"4": 259, "5": 5}}, "density_in_r2scan_rvv10_g_per_cm3": 2.84, "static_dielectric_constant_in_r2scan": 6.31, "electronic_dielectric_constant_in_r2scan": 3.33, "gap_in_hse06_ev": 4.68, "gap_in_r2scan_ev": 3.73, "cells_found_to_trap_one_hole_stably_with_nothing_added_in_hse06": "6 of 6", "level_of_that_hole_above_valence_edge_in_hse06_ev": {"mean": 0.44, "standard_deviation": 0.3, "sites": 6}, "cells_found_to_trap_one_electron_stably_with_nothing_added_in_hse06": "6 of 6", "level_of_that_electron_above_valence_edge_in_hse06_ev": {"mean": 3.75, "standard_deviation": 0.5, "sites": 6}}, "run_times": ["a batch of r²SCAN relaxations in our DFT code, 102 runs (110 atoms): 11 to 777 s each on 16 vCPUs (AMD EPYC, Intel Xeon).", "a batch of r²SCAN single points in our DFT code, 6 runs (110 atoms): 8 to 13 s each on 16 vCPUs (AMD EPYC).", "a batch of HSE06 relaxations in our DFT code, 36 runs (110 atoms): 38 to 962 s each on 16 vCPUs (AMD EPYC).", "a batch of HSE06 single points in our DFT code, 12 runs (110 atoms): 23 to 754 s each on 16 vCPUs (AMD EPYC)."]}